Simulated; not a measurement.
{"step": "OC(O)CFO* → CFO* + CO2*", "face": "Ir(100)", "about": "Part of a network of reactions for the thermal atomic layer deposition of Ir on itself. The slab was cut from the crystal at rev-vdW-DF2's lattice (a = 3.859 Å), and is 7.7 Å thick, with its lowest 60% of atoms held. In rev-vdW-DF2 its surface energy is 22% above that of the lowest face that was tried, (111). In rev-vdW-DF2's tests of this slab with Cl, CO and an adatom, a finer k-mesh than the energies' moved an energy of adsorption by up to 0.009 eV (0.5%), a wider cell (where the site was the same) by 0.02 eV (0.9%), and more held layers by 0.06 eV (3.3%), where the percentages are of those energies' mean size. This face is as it was cut. A real clean Ir(100) takes on a denser, nearly hexagonal top layer, which many adsorbates undo, and which wasn't calculated.", "method": "Plane-wave PAW DFT in our DFT code. rev-vdW-DF2 made the structures and vibrations, from starts that learned potentials proposed, and r²SCAN+rVV10, optB88-vdW and RPBE are single points on those structures. optB88-vdW is close kin to rev-vdW-DF2, so their agreement shows little, and RPBE has no dispersion, so it binds large fragments too weakly. A star marks what is adsorbed. Each fragment is alone in its cell on a clean face, where a film that grows is crowded and rough. Energies are electronic, with no zero-point energy unless they say so. The slab is Ir80, with its lowest 48 atoms held, in a cell of 1.19 nm² by 25 Å, with a dipole correction. Its k-mesh is 2×2 shifted for structures and 3×3 shifted for energies, which are extrapolated from a Gaussian smearing of 0.2 eV. Each energy had a search for lower electronic states. rev-vdW-DF2's also tested for a magnet, and the other methods have spin only where it found one. Wavenumbers are with the slab held still, so by the reduced mass the stretch of a bond to one of its atoms is too low, by up to about half where that atom is much the lighter. Reactants and products are each at their lowest found, and apart, from runs that aren't among those timed here. Atoms count as bonded within 1.22 times the sum of their covalent radii plus 0.1 Å, and hollows of different stacking aren't told apart.", "search": "The learned potential PET-MAD began 18 scans and 40 guesses with the bonds half made, and refined the lowest, which it also tried at 24 other places. Another learned potential climbed from 32 copies of the lowest tops. DFT tried 3 of the lowest paths, and a lower one may exist. Moves between sites and conformers are taken to be faster than the step. One calculator jumped between all these structures, which is the likely cause of any warning on its trajectory's energy.", "known_errors": ["Against 15 barriers of small molecules on Ru, Rh, Ir and NiAl, derived from measurements (three are those of functionals that match molecular beams, one of them RPBE), the mean absolute error was 0.41 eV (46% of the mean size) in rev-vdW-DF2, 0.50 (55%) in r²SCAN+rVV10, 0.35 (39%) in optB88-vdW and 0.16 (18%) in RPBE. On average rev-vdW-DF2 put the 7 from the gas 0.56 eV (77%) too low, the 5 splittings on the surface 0.29 eV (31%) too low and the 3 recombinations 0.28 eV (22%) too high. In rev-vdW-DF2, 29 differences between them of over 0.2 eV (0.87 on average) were 58% off, and 86% had the right sign. So rev-vdW-DF2 missed our pass mark (0.2 eV and 25%, with differences under 50% off and 85% right in sign). RPBE met it. Trends between faces are barely tested. No measured case had a halogen, a precursor or a large ligand, or was on Mo or a silicide.", "A random 162 steps were searched again on PET-MAD alone, about three times as hard and from another seed. In rev-vdW-DF2 its top was over 0.1 eV lower (about 14% of a typical barrier) in 24, and that much higher in 11. Only 10 of the lower ones were converged saddles that lead to the products, and those were at most 0.5 eV lower.", "As a test of the program alone, VASP made r²SCAN+rVV10 single points on the same structures for 1099 steps of smaller fragments without spin. Its barriers differed from our DFT code's by a mean 0.004 eV (0.6% of their mean size), and by at most 0.03."], "outcome": "The top is a saddle that was converged on DFT's forces, with a negative curvature along its mode. DFT relaxations from its two sides gave the structures before and after it. Those could stop at 0.05 eV/Å, so either may be a shelf and no true minimum.", "top_above_the_reactants_eV": {"rev-vdW-DF2": 0.69, "r²SCAN+rVV10": 0.58, "optB88-vdW": 0.77, "RPBE": 1.25, "range": "0.67 eV, 81% of their mean size (0.19 eV without RPBE)"}, "reaction_energy_eV": {"rev-vdW-DF2": -0.82, "r²SCAN+rVV10": -1.08, "optB88-vdW": -0.73, "RPBE": -0.3, "range": "0.78 eV, 106% of their mean size (0.35 eV without RPBE)", "signs": "agree"}, "rates": {"about": "By transition-state theory, at kT/h over the highest in free energy of the top and the two sides, with no tunnelling, diffusion or count of equivalent paths. Where two fragments meet, a constant is per site, and is to be multiplied by both coverages. The adsorbate's atoms vibrate harmonically on a rigid slab, with imaginary modes and those under 50 cm⁻¹ raised to that, which understates the entropy of what is loosely bound.", "°C": [200, 300, 400], "forward": {"rev-vdW-DF2_zero_point_change_to_the_top_eV": -0.12, "rev-vdW-DF2_prefactor_over_the_top_at_300_°C_per_s": "7.6e+11", "log10_rate_constant_per_s": {"rev-vdW-DF2": [5.7, 6.8, 7.6], "r²SCAN+rVV10": [6.9, 7.8, 8.5], "optB88-vdW": [4.8, 6.1, 7.0], "RPBE": [-0.2, 1.9, 3.5], "range": [7.1, 5.9, 5.0], "range_without_RPBE": [2.1, 1.7, 1.5]}}, "backward": {"rev-vdW-DF2_zero_point_change_to_the_top_eV": -0.04, "rev-vdW-DF2_prefactor_over_the_top_at_300_°C_per_s": "8.1e+12", "log10_rate_constant_per_s": {"rev-vdW-DF2": [-2.8, 0.0, 1.9], "r²SCAN+rVV10": [-4.4, -1.4, 0.8], "optB88-vdW": [-2.7, 0.1, 2.0], "RPBE": [-3.2, -0.3, 1.7], "range": [1.7, 1.5, 1.2], "range_without_RPBE": [1.7, 1.5, 1.2]}}}, "in_rev-vdW-DF2": {"apart": {"OC(O)CFO*": "O to 1 Ir (×2)", "CFO*": "O to 1 Ir; C to 1 Ir", "CO2*": "O to 1 Ir; C to 2 Ir; O to 2 Ir"}, "along_the_path": {"before": {"eV_against_the_top_on_the_structures_mesh": -0.21, "parting_C2–C4_Å": 1.54, "bonded": "O to 1 Ir (×3); C to 1 Ir (×2)"}, "top": {"eV_against_the_top_on_the_structures_mesh": 0.0, "parting_C2–C4_Å": 1.83, "bonded": "O to 1 Ir (×3); C to 1 Ir (×2)"}, "after": {"eV_against_the_top_on_the_structures_mesh": -1.22, "parting_C2–C4_Å": 2.68, "bonded": "O to 1 Ir (×2); C to 2 Ir; O to 2 Ir; C to 1 Ir"}}, "at_the_top": {"bonds_to_the_slab_Å": {"O1–Ir(s)": [2.08], "C2–Ir(s)": [2.24], "O3–Ir(s)": [2.24], "C4–Ir(s)": [2.03], "O5–Ir(s)": [2.17]}, "own_bonds_Å": {"O1–C2": 1.29, "C2–O3": 1.28, "C2–C4": 1.83, "C4–O5": 1.27, "C4–F6": 1.35}, "bader_charge_e": -1.01, "bader_charges_e": {"O1": -1.01, "C2": 1.39, "O3": -1.03, "C4": 1.26, "O5": -1.03, "F6": -0.61}, "work_function_eV": {"clean": 5.81, "with_it": 6.09}, "d_band_centre_of_the_bonded_atoms_when_clean_eV": -2.02, "largest_move_of_a_slab_atom_Å": 0.14, "wavenumbers_cm-1": "446i 83 108 125 172 228 257 283 340 356 417 551 636 674 1008 1018 1275 1351", "structure_Å": "O1 0.00 0.00 2.05; C2 1.20 -0.44 1.86; O3 1.56 -1.66 2.01; C4 2.46 0.87 1.97; O5 2.18 2.11 2.09; F6 3.34 0.39 2.88; Ir(s) -0.55 0.19 0.06; Ir(s) 2.37 0.19 0.06; Ir(s) 2.24 -2.56 0.08; Ir(s) 2.24 2.94 0.09"}}, "run_times": ["a search for a fragment's poses with the learned potential PET-MAD (86 atoms): 783 s on 16 vCPUs (AMD EPYC).", "a search for a step's saddles with the learned potential PET-MAD (86 atoms): 1,431 s on 16 vCPUs (Intel Xeon).", "rev-vdW-DF2 search for a saddle and its ends in our DFT code, with the learned potential PET-MAD choosing the steps (86 atoms): 752 s on 16 vCPUs (AMD EPYC).", "rev-vdW-DF2 relaxation of a slab in our DFT code (80 atoms): 58 s on 16 vCPUs (Intel Xeon).", "rev-vdW-DF2 single point on a slab in our DFT code, with a search for lower electronic states, 3 runs (80 to 86 atoms): 29 to 641 s each on 16 vCPUs (AMD EPYC).", "r²SCAN+rVV10 single point on a slab in our DFT code, with a search for lower electronic states, 2 runs (80 to 86 atoms): 193 to 202 s each on 16 vCPUs (AMD EPYC).", "optB88-vdW single point on a slab in our DFT code, with a search for lower electronic states, 2 runs (80 to 86 atoms): 49 to 113 s each on 16 vCPUs (AMD EPYC).", "RPBE single point on a slab in our DFT code, with a search for lower electronic states, 2 runs (80 to 86 atoms): 56 s each on 16 vCPUs (AMD EPYC).", "searches for saddles and their ends with a learned potential, and not DFT (86 atoms): 14 s on one shared H100.", "rev-vdW-DF2 force constants of an adsorbate by finite differences in our DFT code (86 atoms): 1,505 s on 16 vCPUs (Intel Xeon)."]}